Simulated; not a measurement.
{"formula": "Sr5Pb3", "space_group": "I4/mcm", "property": "Bader charges", "method": {"name": "r²SCAN, with Bader's analysis of the density", "program": "our DFT code", "known_error": "In our tests on over 100 crystals, our DFT code's and VASP's mean charges of an element differed by 0.01 e in the median, and by about 0.3 e at most, in perchlorates, where our DFT code's match a calculation with all the electrons."}, "notes": ["Sites are numbered by element in the order of the structure's list, and are given only where an element's atoms differ by 0.05 e or more.", "A Bader charge is not an oxidation state: in a salt it's usually smaller, and in an alloy it also counts how the atoms share the space.", "Our own script averages the atoms' charges, and gives any maximum of the density on a bond between two like atoms of a non-metal or metalloid to those atoms.", "Electrons between the atoms, as in an electride, count as an atom's unless the density has a maximum there.", "The values leave out spin–orbit coupling."], "caution": "The crystal's structure or ground state is in some doubt; see the notes after the results.", "values": {"mean_charges_e": {"Sr": 1.28, "Pb": -2.14}, "charges_of_unlike_sites_e": {"Pb1": -2.54, "Pb2": -1.94}, "mean_basin_volumes_Å3": {"Sr": 25.1, "Pb": 62.4}}, "structure": {"cell": {"a": 8.699, "c": 16.547}, "sites": [["Sr", "4c", 0, 0, 0], ["Sr", "16l", 0.1764, 0.6764, 0.1404], ["Pb", "4a", 0, 0, 0.25], ["Pb", "8h", 0.3756, 0.8756, 0]], "relaxed_in": "r²SCAN", "starting_structure": "a calculated one from the Open Quantum Materials Database"}, "ground_state": {"method": "r²SCAN", "program": "our DFT code", "energy_above_hull_meV_per_atom": 12, "magnetic_order": "none"}, "notes_on_the_results": {"notes": ["The remaining notes are on the crystal's structure and ground state.", "Learned potentials relaxed some other structures of this formula and put them higher, and DFT didn't calculate them, so one may still be lower."]}, "run_times": {"this_property": ["Our DFT code, r²SCAN single point with Bader charges (16 atoms, 147 k-points): 39 s on 4 vCPUs (AMD EPYC)."]}}